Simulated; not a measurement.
{"title": "A matched pair for the selective deposition of Mo: MoCl₅, with BuSH as the inhibitor, on Mo(110) and on TiO₂", "precursor": "MoCl₅ [molybdenum pentachloride]", "inhibitor": "BuSH [butanethiol]", "co-reactant": "H₂ [hydrogen]", "series": ["Selective deposition: MoCl₅ [molybdenum pentachloride], after each inhibitor, on two surfaces. The first is bare Mo(110), and the second is amorphous TiO₂ with 4.1 OH per nm²", "Selective deposition: MoCl₅ [molybdenum pentachloride], after BuSH [butanethiol], on two surfaces. The first is bare Mo(110), and the second is each member in turn"], "method": "Plane-wave PAW DFT, on periodic slabs. Learned potentials quenched any glass and proposed the poses and paths, and r²SCAN+rVV10 refined the lowest, so it gives the structures, bond lengths and charges. The other functionals' energies are single points on those structures, with hybrids only where the slab has a gap. A lower pose or path may exist, and only a few sorts of first reaction were searched. On a layer those were up to three sorts at what is left of the surface, and one attack on the inhibitor.", "known_errors": "Such calculations failed our test of whether they predict a measured selectivity. A kinetic rule, which we fixed beforehand, turned their energies into a call of growth on one surface, on the other, or with no selectivity. It was right for 22 of 50 published cases (44%), where always saying “no selectivity” is right for 25. Of the 25 selective cases it got 6 and had 3 backwards, and it called 9 of the other 25 selective. Where all the functionals agreed it was right for 19 of 38. On 24 further cases it got 11, as does that same guess. This tests the slabs, the energies and that rule together, and says nothing of any one energy's accuracy. The simpler comparisons of rates that are given here weren't tested themselves, and neither they nor the methods' agreement should be read as a forecast of whether or where a film grows. Each surface is one small, ideal patch, which is taken to stay as it is. A rate is that of the most reactive site that was found, however scarce, so a face with few such sites can seem as reactive as one with many. Steps, grain boundaries, dirt, later reactions, the precursor's decomposition in the gas and the growth of nuclei are left out, so a ratio of first steps' rates isn't a film's selectivity. This method's transition states missed our check against measurements: r²SCAN+rVV10 put 18 of 19, mostly of small molecules on silicon and metals, lower against the gas than experiments do, and was off by 0.38 eV on average (76% of their mean size, or 3.7 decades in a rate at 250 °C), and rev-vdW-DF2 by 0.30 eV (59%). A second check judged r²SCAN+rVV10's mean errors by pass marks that we fixed beforehand. Its measurements are mostly of small molecules, and its desorptions mostly of weakly bound ones, near 200 K. The 55 free-energy barriers to desorption from metals were 22% off, mostly too high, which passes, but is no better than guessing one value for all (rev-vdW-DF2 was 30% off, mostly too low, and misses). Without Au and Ag r²SCAN+rVV10's error is 32%, which would miss. The 31 on bare oxides and graphite were 18% off, which passes (rev-vdW-DF2 was 29% off, and misses). The 20 prefactors of desorption were 1.5 decades off, mostly too high, which only just passes, but is no better than guessing one value for all. The 16 free-energy barriers to a first reaction on metals were 26% off, mostly too low, which misses (rev-vdW-DF2 was 26% off, mostly too low, and misses). The 14 free-energy barriers to a layer's decomposition on metals were 51% off, mostly too high, which misses, and is no better than guessing one value for all (rev-vdW-DF2 was 50% off, and misses). The worst was four times too high, in a perfect layer that left its fragments no free site, and 3 more layers gave no value. The 10 chances that a precursor reacts at a collision were 4.2 decades off, too high in 8, which misses, and is no better than guessing one value for all (rev-vdW-DF2 was 4.0 decades off, too high in 8, and misses). About half of those references are our estimates from the dose that saturates a face, whereas the calculation is for its best site. The 12 chances that H₂ or CH₄ reacts at a collision with a metal were 1.6 decades off, too high in 12, which passes (rev-vdW-DF2 was 1.0 decades off, too high in 10, and passes). The 43 full layers' densities were 27% off, which misses. On metals the outcome was right for 42 of 43 molecules that react on heating, and 18 of 27 that leave whole, which misses. Another 5 of its slowest cases hadn't ended. No rate was checked for a precursor of Mo, Ru or Hf, on a native oxide, or for any precursor on a layer.", "definitions": "Energies are electronic ones, in eV, with no zero-point term. A binding energy, a top and a reaction energy count from the surface and the molecule apart, and are negative where they lie lower. A reaction's top is its highest saddle, or what stands in for one, and its products may lie higher still. Its barrier is that top above the whole molecule's bound state, as it's given. No barrier was searched between that state and the gas or a path's start, so the desorption barrier is taken as the binding's size. A reaction's values are those of the site where its path was followed, and its product may lie lower at another. A table of the fastest reaction's rates takes each method's own fastest at each temperature. But on a layer each reaction's way in from the gas was followed too, and gives the top where it's the harder step. A layer's loss counts from the intact layer, with any co-reactant apart. It's that of one of the better-held molecules, so a weaker one may go sooner, and the last ones later. A method that has no value for it is given r²SCAN+rVV10's in the fates. Those and the uptakes are a freshly dosed layer's, before any co-reactant. A star marks what is bound to the surface, and ·H a molecule or ligand that has taken up a hydrogen.", "rates": {"about": "Rates are by transition-state theory, from each named method's energies on r²SCAN+rVV10's structures, with a value for each temperature. The spread is the range of the methods' logarithms. rev-vdW-DF2 and optB88-vdW are close kin, so their agreement shows little. Gases are ideal, with their translation, rigid rotation, symmetry number and spin. Calculated vibrations are r²SCAN+rVV10's harmonic ones, of the whole molecule and of the surface's light atoms that it engages. A small imaginary one counts as real, and any under 50 cm⁻¹ is raised to that. Vibrations from the clean face are r²SCAN+rVV10's harmonic ones for the same sort of state without the inhibitor, so they leave out any entropy that crowding takes. Estimated vibrations come from a rule of ours, which turns a gas's rigid motions into soft vibrations and is fitted to calculated ones, so their prefactors are only typical ones. On 919 calculated states, most of them outside that fit, it misses the free energy's thermal part by 12% on average (about 13-fold in a rate at 280 °C), and by far more with bulky ligands, so it's shifted to match a like calculated state where there is one. Every site is taken to cover 0.2 nm², to match the calculated one, to ignore its neighbours and to trap each molecule that strikes it while it's empty. Desorption follows from that by detailed balance. “At once” marks a constant over kT/h, about 10¹³ s⁻¹, where this theory fails and no spread is given. A reaction's rate is how fast an unreacted site is converted for good, if that were its only reaction. A product can fall back until its by-product leaves, or until a further step uses it up, which is assumed to take a second. Only the time that a site spends unreacted is counted, unless a reaction's note says otherwise, so a rate can exceed that step's. A reaction with no barrier, whose product lies below the bound molecule, is taken straight from the gas, with no wait as that molecule, so its rate is an upper limit. A layer's group that leaves as a molecule counts as lost only once it's in the gas. An H atom that splits off an arriving molecule on a metal is assumed not to return. The rate includes the wait for a molecule, so it can't exceed the collisions, and methods that all reach that limit may still differ on the barrier. Tunnelling, other conformers and a weakly bound molecule's free gliding are left out, so the spread isn't the whole error. These are single steps on an ideal face, and not rates of growth.", "celsius": [250, 400, 550], "pressures_Pa": {"precursor": 10, "inhibitor": 100, "co-reactant": 100}}, "surfaces": {"Mo(110)": {"is": "bare Mo(110)", "work_function_eV": {"r²SCAN+rVV10": 4.74}}, "TiO₂": {"is": "amorphous TiO₂ with 4.1 OH per nm²", "note": "This is one patch of 1.5 nm² of one glass, whose sites differ from each other and from other patches'. It has a hollow about 5 Å deep. In r²SCAN+rVV10 its three water molecules gain 1.35, 1.05 and 0.44 eV in turn, so the last is too weakly bound to stay even in moist air, and the second would probably desorb in a hot, dry reactor.", "slab's_band_edges_from_the_vacuum_eV": {"r²SCAN+rVV10": {"highest_filled": -7.82, "lowest_empty": -4.6}, "HSE06-D3(BJ)": {"highest_filled": -8.55, "lowest_empty": -4.15}}}}, "precursor_on_the_clean_surfaces": {"Mo(110)": {"doubts": ["Some of these results are doubtful; see the notes after them."], "whole_molecule": {"held_by": "4 bonds between its Mo and the face's Mo and 8 bonds between its Cl and the face's Mo", "shortest_distances_Å": {"its Mo to the face's Mo": 2.58, "its Cl to the face's Mo": 2.41}, "its_most_stretched_bond": "Mo–Cl, by 16%", "bader_charge_of_the_bound_molecule_e": -1.8, "binding_energy_eV": {"r²SCAN+rVV10": -6.78, "rev-vdW-DF2": -6.31, "optB88-vdW": -6.23, "spread": "0.55 eV (8%)"}, "vibrations": "calculated", "desorption": {"log10_prefactor_per_second_at_400_C": 17.4, "log10_rate_constant_per_second": {"r²SCAN+rVV10": [-46.6, -32.3, -23.3], "rev-vdW-DF2": [-42.0, -28.8, -20.4], "optB88-vdW": [-41.3, -28.2, -19.9], "spread": [5.3, 4.1, 3.4]}}}, "fastest_reaction_by_r²SCAN+rVV10_at_400_C": {"equation": "MoCl₅ → MoCl₄* + Cl*", "doubts": ["Some of these results are doubtful; see the notes after them."], "sort": "scission of its Mo–Cl bond", "bader_charge_of_the_gas's_atoms_at_its_end_e": -2.19, "reaction_energy_eV": {"r²SCAN+rVV10": -7.56, "rev-vdW-DF2": -6.98, "optB88-vdW": -6.85, "spread": "0.71 eV (9%)"}, "vibrations": "calculated", "notes_on_the_results": {"doubts": ["No barrier was found on the path to its product, so its rate is an upper limit."]}}, "notes_on_the_results": {"doubts": ["The search for poses also met a reacted state (MoCl₅ → MoCl₃* + Cl* + Cl*) at about -7.7 eV in r²SCAN+rVV10, below the bound molecule and every product on the surface that is given. No path to it is given, so the molecule may be held more firmly than these values and rates suggest."]}}, "TiO₂": {"doubts": ["Some of these results are doubtful; see the notes after them."], "whole_molecule": {"held_by": "1 bond between its Mo and the face's O, 2 bonds between its Cl and the face's Ti and 1 hydrogen bond between its Cl and the face's H", "shortest_distances_Å": {"its Mo to the face's O": 1.76, "its Cl to the face's Ti": 2.46, "its Cl to the face's H": 2.37}, "its_most_stretched_bond": "Mo–Cl, by 19%", "bader_charge_of_the_bound_molecule_e": -0.45, "binding_energy_eV": {"r²SCAN+rVV10": -1.52, "rev-vdW-DF2": -1.21, "optB88-vdW": -1.39, "HSE06-D3(BJ)": -1.62, "spread": "0.41 eV (27%)"}, "vibrations": "calculated", "desorption": {"log10_prefactor_per_second_at_400_C": 18.1, "log10_rate_constant_per_second": {"r²SCAN+rVV10": [4.8, 7.8, 9.6], "rev-vdW-DF2": [7.8, 10.1, 11.5], "optB88-vdW": [6.0, 8.7, 10.4], "HSE06-D3(BJ)": [3.8, 7.0, 9.0], "spread": [4.0, 2.5]}}}, "fastest_reaction_by_r²SCAN+rVV10_at_400_C": {"equation": "O–H* + MoCl₅ → O–MoCl₄* + HCl", "sort": "exchange of its Cl with the face's O–H", "lengths_at_its_top_Å": {"O–H, parting": 1.07, "H–Cl, forming": 1.72, "Mo–O, forming": 1.89}, "reaction_energy_with_the_by_product_in_the_gas_eV": {"r²SCAN+rVV10": -1.39, "rev-vdW-DF2": -1.15, "optB88-vdW": -1.32, "HSE06-D3(BJ)": -1.6, "spread": "0.45 eV (32%)"}, "desorption_barrier_of_the_by_product_eV": {"r²SCAN+rVV10": 0.44, "rev-vdW-DF2": 0.35, "optB88-vdW": 0.41, "HSE06-D3(BJ)": 0.4, "spread": "0.09 eV (20%)"}, "vibrations": "calculated and estimated"}, "other_reactions": [{"equation": "MoCl₅ → MoCl₄* + Cl*, with one of the face's O pulled off it and onto the Mo", "r²SCAN+rVV10": {"reaction_energy_eV": -2.03}, "notes_on_the_results": {"doubts": ["At 400 °C its product mostly falls back."]}}], "notes_on_the_results": {"doubts": ["One of the face's protons moved to, or well towards, another atom under the bound molecule. The binding includes that, and no barrier to it was searched for.", "D3's coefficients for Mo switch near these structures, by a step of about 0.08 eV for each such atom, so HSE06-D3(BJ)'s values are less sure."]}}}, "inhibitor_on_the_clean_surfaces": {"Mo(110)": {"whole_molecule": {"held_by": "2 bonds between its S and the face's Mo", "shortest_distances_Å": {"its S to the face's Mo": 2.42}, "bader_charge_of_the_bound_molecule_e": -0.24, "binding_energy_eV": {"r²SCAN+rVV10": -2.05, "rev-vdW-DF2": -1.85, "optB88-vdW": -1.84, "spread": "0.21 eV (10%)"}, "vibrations": "calculated", "desorption": {"log10_prefactor_per_second_at_400_C": 17.8, "log10_rate_constant_per_second": {"r²SCAN+rVV10": [-0.9, 3.3, 5.9], "rev-vdW-DF2": [1.0, 4.8, 7.1], "optB88-vdW": [1.1, 4.9, 7.2], "spread": [2.0, 1.6, 1.3]}}}, "fastest_reaction_by_r²SCAN+rVV10_at_400_C": {"equation": "BuSH → C₄H₉S* + H*", "sort": "a reaction in which its S–H bond parts", "lengths_at_its_top_Å": {"S–H, parting": 1.41}, "bader_charge_of_the_gas's_atoms_at_its_end_e": -1.1, "reaction_energy_eV": {"r²SCAN+rVV10": -3.77, "rev-vdW-DF2": -3.44, "optB88-vdW": -3.4, "spread": "0.37 eV (10%)"}, "vibrations": "calculated and estimated", "log10_prefactor_per_second_at_400_C": 12.4}, "other_reactions": [{"equation": "BuSH → SBu* + H*, by S–H scission", "r²SCAN+rVV10": {"reaction_energy_eV": -3.78}}, {"equation": "BuSH → C₄H₉S* + H*, by C–H scission", "r²SCAN+rVV10": {"reaction_energy_eV": -2.39}}]}, "TiO₂": {"whole_molecule": {"held_by": "1 bond between its S and the face's Ti", "shortest_distances_Å": {"its S to the face's Ti": 2.7}, "bader_charge_of_the_bound_molecule_e": 0.12, "binding_energy_eV": {"r²SCAN+rVV10": -1.12, "rev-vdW-DF2": -0.98, "optB88-vdW": -1.23, "HSE06-D3(BJ)": -1.26, "ωB97M-V": -1.12, "spread": "0.28 eV (25%)"}, "vibrations": "calculated", "desorption": {"log10_prefactor_per_second_at_400_C": 17.3, "log10_rate_constant_per_second": {"r²SCAN+rVV10": [8.0, 10.1, 11.4], "rev-vdW-DF2": [9.3, 11.1, 12.2], "optB88-vdW": [6.9, 9.3, 10.7], "HSE06-D3(BJ)": [6.6, 9.0, 10.5], "ωB97M-V": [8.0, 10.1, 11.4], "spread": [2.7, 2.1, 1.7]}}}, "fastest_reaction_by_r²SCAN+rVV10_at_400_C": {"equation": "OH* + BuSH → SBu* + H₂O", "sort": "condensation of its S–H with the face's O–H group", "lengths_at_its_top_Å": {"S–H, parting": 1.69, "H–O, forming": 1.16, "Ti–S, forming": 2.51}, "desorption_barrier_of_the_by_product_eV": {"r²SCAN+rVV10": 0.74, "rev-vdW-DF2": 0.65, "optB88-vdW": 0.67, "HSE06-D3(BJ)": 0.68, "ωB97M-V": 0.65, "spread": "0.09 eV (12%)"}, "vibrations": "calculated", "log10_prefactor_per_second_at_400_C": 11.8}, "other_reactions": [{"equation": "BuSH → SBu* + H*, by S–H scission", "doubts": ["Some of these results are doubtful; see the notes after them."], "r²SCAN+rVV10": {"reaction_energy_eV": -0.82}, "notes_on_the_results": {"doubts": ["At 400 °C its product mostly falls back.", "Its product is only a shoulder just past the saddle, and no settled form of it was found."]}}]}}, "inhibitor_layers": {"Mo(110)": {"form": "a layer of C₄H₉S from BuSH, held by S–Mo bonds (BuSH → C₄H₉S* + ½ H₂)", "molecules_in_the_cell": 9, "molecules_per_nm2": 5.9, "height_Å": 7.8, "bonds_to_the_face": {"S–Mo": {"for_each_molecule": 3.0, "mean_Å": 2.52}}, "share_of_the_face_hidden_from_above": 1.0, "widest_opening_from_above_Å": 0.0, "widest_opening_with_one_missing_Å": 0.5, "energy_of_adding_the_first_eV": {"r²SCAN+rVV10": -3.02, "rev-vdW-DF2": -2.81, "optB88-vdW": -2.8, "spread": "0.22 eV (7%)"}, "loss_by_heat": {"equation": "C₄H₉S* → C₄H₉* + S*", "doubts": ["Some of these results are doubtful; see the notes after them."], "reaction_energy_eV": {"r²SCAN+rVV10": -0.21, "rev-vdW-DF2": -0.24, "optB88-vdW": -0.14, "spread": "0.10 eV (48%)"}, "vibrations": "calculated and estimated", "notes_on_the_results": {"doubts": ["By r²SCAN+rVV10 at 400 °C its product mostly falls back, so its rate of crossing is an upper limit on its decomposing by this path.", "In C₄H₉S* → C₄H₉* + S* nothing was followed to the gas. Its products were reached by no joined path, and may still lie far above their lowest places. So the molecule may decompose nearly as fast as it crosses that top.", "Its reaction energy is that of a lower form of the product, to which no way was calculated.", "The layer is crowded, in that its weakest molecule gains 0.7 eV less than a lone one in r²SCAN+rVV10. Any one molecule's loss can relieve that, so a fast loss may only thin the layer."]}}, "loss_by_H₂": {"equation": "C₄H₉S* + H₂ → BuSH + H*", "doubts": ["Some of these results are doubtful; see the notes after them."], "reaction_energy_with_the_by_product_in_the_gas_eV": {"r²SCAN+rVV10": 1.88, "rev-vdW-DF2": 1.78, "optB88-vdW": 2.0, "spread": "0.22 eV (12%)"}, "vibrations": "calculated", "log10_rate_per_molecule_per_second": {"r²SCAN+rVV10": [-10.2, -4.6, -2.1], "rev-vdW-DF2": [-7.8, -3.8, -1.6], "optB88-vdW": [-9.7, -5.4, -2.9], "spread": [2.4, 1.6, 1.3]}, "notes_on_the_results": {"doubts": ["Its saddle is that of one stage of the reaction, and wasn't joined to the reactants and the product, so a higher one may lie on the way.", "The saddle relaxes back to a split H₂, whose energy is known only in r²SCAN+rVV10. The other methods' rates shift that by their median difference in 35 like losses on this face.", "This is of H₂'s binding. No bound state of the whole molecule was found.", "The layer is crowded, in that its weakest molecule gains 0.7 eV less than a lone one in r²SCAN+rVV10. Any one molecule's loss can relieve that, so a fast loss may only thin the layer."]}}}, "TiO₂": {"form": "a layer of C₄H₉S from BuSH, held by S–Ti bonds, in place of some of the face's OH (BuSH + OH* → C₄H₉S* + H₂O)", "molecules_in_the_cell": 4, "molecules_per_nm2": 2.7, "bonds_to_the_face": {"S–Ti": {"for_each_molecule": 1.2, "mean_Å": 2.4}}, "share_of_the_face_hidden_from_above": 0.84, "widest_opening_from_above_Å": 2.0, "widest_opening_with_one_missing_Å": 4.2, "face's_protons_left_in_the_cell": {"O–H": 2}, "energy_of_adding_the_first_eV": {"r²SCAN+rVV10": -0.16, "rev-vdW-DF2": -0.13, "optB88-vdW": -0.3, "HSE06-D3(BJ)": -0.4, "ωB97M-V": -0.14, "spread": "0.27 eV (169%)"}, "loss_by_heat": {"equation": "C₄H₉S* + H* → BuSH", "doubts": ["Some of these results are doubtful; see the notes after them."], "reaction_energy_with_the_by_product_in_the_gas_eV": {"r²SCAN+rVV10": 0.76, "rev-vdW-DF2": 0.59, "optB88-vdW": 0.85, "HSE06-D3(BJ)": 0.9, "ωB97M-V": 0.78, "spread": "0.31 eV (41%)"}, "vibrations": "calculated", "notes_on_the_results": {"doubts": ["A stretch of its way has no located saddle, and a higher one may lie there.", "The step C₄H₉S* + H* → BuSH uses up a cell's 2 remaining acidic H, so by itself it can take at most 2 of its 4 molecules, and only thins the layer.", "The layer is crowded, in that its weakest molecule gains 0.3 eV less than a lone one in r²SCAN+rVV10. Any one molecule's loss can relieve that, so a fast loss may only thin the layer."]}}, "loss_by_H₂": {"equation": "C₄H₉S* + H₂ → BuSH + H*", "doubts": ["Some of these results are doubtful; see the notes after them."], "reaction_energy_with_the_by_product_in_the_gas_eV": {"r²SCAN+rVV10": 1.77, "rev-vdW-DF2": 1.71, "optB88-vdW": 1.97, "HSE06-D3(BJ)": 1.81, "ωB97M-V": 1.62, "spread": "0.35 eV (20%)"}, "vibrations": "calculated", "log10_rate_per_molecule_per_second": {"r²SCAN+rVV10": [-8.1, -4.5, -2.5], "rev-vdW-DF2": [-7.6, -4.2, -2.5], "optB88-vdW": [-10.1, -5.9, -3.4], "HSE06-D3(BJ)": [-8.5, -4.8, -2.5], "ωB97M-V": [-6.7, -3.7, -2.3], "spread": [3.4, 2.2, 1.1]}, "notes_on_the_results": {"doubts": ["The layer is crowded, in that its weakest molecule gains 0.3 eV less than a lone one in r²SCAN+rVV10. Any one molecule's loss can relieve that, so a fast loss may only thin the layer."]}}, "notes_on_the_results": {"doubts": ["At 200 °C, with the inhibitor at 100 Pa and what it gives off at 0.1 Pa, this layer's free energy is about 0.5 eV a cell above that of a layer of 1 molecule, by r²SCAN+rVV10 and a lone molecule's thermal terms. So it would fill only with more of the inhibitor, or less of that gas."]}}}, "precursor_on_a_full_layer": {"Mo(110)": {"note": "These take the layer as given, though r²SCAN+rVV10 doesn't show it to stay at 250 or 400 or 550 °C.", "doubts": ["Some of these results are doubtful; see the notes after them."], "whole_molecule": {"held_by": "the charge that it has traded with the surface, with no bond or hydrogen bond, going by distances", "shortest_distances_Å": {"its Mo to an inhibitor's H": 2.75}, "height_of_its_Mo_above_the_undisturbed_layer's_highest_heavy_atom_Å": 2.9, "bader_charge_of_the_bound_molecule_e": -0.74, "binding_energy_eV": {"r²SCAN+rVV10": -1.75, "rev-vdW-DF2": -1.33, "optB88-vdW": -1.53, "spread": "0.42 eV (24%)"}, "vibrations": "estimated", "desorption": {"log10_prefactor_per_second_at_400_C": 16.8, "log10_rate_constant_per_second": {"r²SCAN+rVV10": [1.4, 4.8, 7.0], "rev-vdW-DF2": [5.4, 8.0, 9.6], "optB88-vdW": [3.5, 6.5, 8.4], "spread": [4.0, 3.2, 2.6]}}}, "notes_on_the_results": {"doubts": ["The whole precursor binds more strongly once it has entered between the inhibitors, which is listed as a reaction.", "The bound precursor is partly or wholly an ion, with no bond to the face or the layer. Such ions repel, so this binding holds only for about one to a cell, and doesn't show that they would fill the sites. No hybrid checked that transfer of charge, which semilocal functionals tend to overstate."]}}, "TiO₂": {"note": "These take the layer as given, though r²SCAN+rVV10 doesn't show it to stay at 250 or 400 or 550 °C.", "doubts": ["Some of these results are doubtful; see the notes after them."], "whole_molecule": {"held_by": "bonding of its Mo to an inhibitor's S and bonding of its Cl to the face's Ti", "shortest_distances_Å": {"its Cl to the face's Ti": 2.45, "its Mo to an inhibitor's S": 2.43}, "height_of_its_Mo_above_the_undisturbed_layer's_highest_heavy_atom_Å": -1.0, "bader_charge_of_the_bound_molecule_e": -0.33, "binding_energy_eV": {"r²SCAN+rVV10": -1.62, "rev-vdW-DF2": -1.45, "optB88-vdW": -1.68, "HSE06-D3(BJ)": -1.83, "spread": "0.38 eV (23%)"}, "vibrations": "estimated", "desorption": {"log10_prefactor_per_second_at_400_C": 18.6, "log10_rate_constant_per_second": {"r²SCAN+rVV10": [3.8, 7.1, 9.2], "rev-vdW-DF2": [5.4, 8.4, 10.2], "optB88-vdW": [3.3, 6.7, 8.8], "HSE06-D3(BJ)": [1.8, 5.5, 7.9], "spread": [3.6, 2.9, 2.3]}}}, "other_reactions": [{"equation": "O–H* + MoCl₅ → O–MoCl₄* + HCl", "doubts": ["Some of these results are doubtful; see the notes after them."], "r²SCAN+rVV10": {"reaction_energy_with_the_by_product_in_the_gas_eV": 0.01}, "notes_on_the_results": {"doubts": ["Its saddle wasn't followed down to the reactants and the products.", "In the learned potential its products didn't keep the equation's bonds while they lay together on the surface, so only their energy apart is given.", "Other bonds changed too, or an inhibitor was pushed up, and the energies include that."]}}], "notes_on_the_results": {"doubts": ["D3's coefficients for Mo switch near these structures, by a step of about 0.13 eV for each such atom, so HSE06-D3(BJ)'s values are less sure."]}}}, "precursor_on_a_layer_with_one_molecule_missing": {"Mo(110)": {"note": "These take the layer as given, though r²SCAN+rVV10 doesn't show it to stay at 250 or 400 or 550 °C.", "doubts": ["Some of these results are doubtful; see the notes after them."], "not_searched": ["The products of scission of its Mo–Cl bond didn't keep their bonds as DFT relaxed them."], "whole_molecule": {"held_by": "the charge that it has traded with the surface, with no bond or hydrogen bond, going by distances", "shortest_distances_Å": {"its Cl to an inhibitor's H": 2.59}, "height_of_its_Mo_above_the_undisturbed_layer's_highest_heavy_atom_Å": 1.5, "bader_charge_of_the_bound_molecule_e": -0.89, "binding_energy_eV": {"r²SCAN+rVV10": -2.23, "rev-vdW-DF2": -1.7, "optB88-vdW": -1.92, "spread": "0.53 eV (24%)"}, "vibrations": "estimated", "desorption": {"log10_prefactor_per_second_at_400_C": 16.8, "log10_rate_constant_per_second": {"r²SCAN+rVV10": [-3.3, 1.2, 4.1], "rev-vdW-DF2": [1.8, 5.2, 7.3], "optB88-vdW": [-0.2, 3.6, 6.0], "spread": [5.1, 4.0, 3.2]}}}, "fastest_reaction_by_r²SCAN+rVV10_at_400_C": {"doubts": ["Some of these results are doubtful; see the notes after them."], "sort": "an attack at the S that anchors the inhibitor, with a ligand going to the face's Mo", "reaction_energy_eV": {"r²SCAN+rVV10": -4.33, "rev-vdW-DF2": -4.27, "optB88-vdW": -4.29, "spread": "0.06 eV (1%)"}, "vibrations": "estimated", "log10_prefactor_per_second_at_400_C": 12.2, "notes_on_the_results": {"doubts": ["A constrained structure stands in for its transition state, so its rate is rough.", "Its top is a structure with the whole precursor held where its way in between the inhibitors was hardest in the learned potential. That top, and so the barrier, are those of getting in between the inhibitors, and not of the change in bonds.", "The surface without what leaves was built afresh from the undisturbed layer, which gave a lower form than the search's own. No path to that form was searched.", "Other bonds changed too, or an inhibitor was pushed up, and the energies include that."]}}, "notes_on_the_results": {"doubts": ["The whole precursor binds more strongly once it has entered between the inhibitors, which is listed as a reaction.", "The bound precursor is partly or wholly an ion, with no bond to the face or the layer. Such ions repel, so this binding holds only for about one to a cell, and doesn't show that they would fill the sites. No hybrid checked that transfer of charge, which semilocal functionals tend to overstate."]}}, "TiO₂": {"note": "These take the layer as given, though r²SCAN+rVV10 doesn't show it to stay at 250 or 400 or 550 °C.", "whole_molecule": {"held_by": "bonding of its Mo to an inhibitor's S and bonding of its Cl to the face's Ti", "shortest_distances_Å": {"its Cl to the face's Ti": 2.38, "its Mo to an inhibitor's S": 2.37}, "height_of_its_Mo_above_the_undisturbed_layer's_highest_heavy_atom_Å": -0.2, "bader_charge_of_the_bound_molecule_e": -0.41, "binding_energy_eV": {"r²SCAN+rVV10": -1.82, "rev-vdW-DF2": -1.64, "optB88-vdW": -1.82, "HSE06-D3(BJ)": -1.97, "spread": "0.33 eV (18%)"}, "vibrations": "estimated", "desorption": {"log10_prefactor_per_second_at_400_C": 18.6, "log10_rate_constant_per_second": {"r²SCAN+rVV10": [1.9, 5.6, 8.0], "rev-vdW-DF2": [3.6, 7.0, 9.1], "optB88-vdW": [1.9, 5.6, 8.0], "HSE06-D3(BJ)": [0.4, 4.5, 7.1], "spread": [3.2, 2.5, 2.0]}}}}}, "comparison": {"about": "These are calculated steps on ideal slabs, and no forecast of whether or where a film grows, even where the methods agree. A rule that we built on such steps called 22 of 50 published cases of selective deposition rightly (44%), where always saying “no selectivity” gets 25. What follows comes from the same states as the rates above. The precursor's uptake is how often an empty site gains it for at least a second. Where the bound molecule stays that long, every collision is assumed to count, less any that a calculated saddle before that state turns back. Otherwise it's the collisions times the chance of its likeliest reaction that leaves its central atom there. It has a range where a product can fall back or carry that atom off, or where the whole molecule, if it ignored its neighbours, would fill most sites but leaves within a second, as the further step that uses that state up takes a second or no time. Where r²SCAN+rVV10 has a by-product leave within that second, its calculated exit is the further step, and gives no range. By our own criterion the inhibitor stays where a lone molecule takes the layer's form within 100 s at 100 Pa, and then can't return to the gas within a second. A form that loses an H to a metal, or an acidic one to a bare metallic nitride's N or a metal's adsorbed O (whose hop to the metal is assumed), stays instead unless it's over 0.2 eV uphill in free energy, with that H adsorbed or gone as H₂ at 0.1 Pa, and always where we lack the H's energy. The layer is then taken to be complete, unless heat removes one of its molecules, or takes one over the top of a scission on a metal (other than a β hydrogen's), within a second, which may only thin it, and the precursor then has no rate. Nor has it where a form that wouldn't last crosses such a top, or loses one of two fragments other than H, sooner than it returns to the gas. Otherwise, where no form stays the surface is taken to be clean, though a few molecules may still break there, and where only another form does, whose layer wasn't calculated, the precursor has no rate. A layer is full by our own cut-off on what a further molecule gains, and a missing molecule's site is as it was before the inhibitor came. Further bonds, cross-links and reactions of a molecule's leftover ligands are left out, and only a few sorts of loss were searched. A form that has given off a by-product is assumed not to return, though on a hydroxylated oxide it might, by taking a neighbouring OH's proton.", "the_inhibitor's_fate": {"Mo(110)": {"r²SCAN+rVV10": ["thins or decomposes", "thins or decomposes", "thins or decomposes"], "rev-vdW-DF2": ["thins or decomposes", "thins or decomposes", "thins or decomposes"], "optB88-vdW": ["thins or decomposes", "thins or decomposes", "thins or decomposes"]}, "TiO₂": {"r²SCAN+rVV10": ["is thinned by heat", "is thinned by heat", "thins or decomposes"], "rev-vdW-DF2": ["is thinned by heat", "is thinned by heat", "thins or decomposes"], "optB88-vdW": ["is thinned by heat", "is thinned by heat", "thins or decomposes"], "HSE06-D3(BJ)": ["is thinned by heat", "is thinned by heat", "thins or decomposes"], "ωB97M-V": ["is thinned by heat", "is thinned by heat", "thins or decomposes"]}}, "log10_of_the_precursor's_uptake_on_Mo(110)_over_that_on_TiO₂": {"without the inhibitor": {"r²SCAN+rVV10": [0.0, 0.4], "rev-vdW-DF2": [0.3, "0.0 to 1.2", "0.1 to 1.9"], "optB88-vdW": [0.0, 0.2, 0.8]}}, "at_400_C": {"without the inhibitor": "By r²SCAN+rVV10, on Mo(110) the precursor binds by 6.8 eV and stays, and is assumed to be taken up at every collision, which is an upper limit, as any barrier on its way in is left out. On TiO₂ the precursor is taken up by reacting (O–H* + MoCl₅ → O–MoCl₄* + HCl), at about 10^4 s⁻¹. Its calculated uptake is within tenfold on the two by r²SCAN+rVV10 and optB88-vdW, but left undecided between the two by rev-vdW-DF2. It's over 1 s⁻¹ on both by all 3 methods."}}, "run_times": {"about": "Measured hours of all the calculations that this pair draws on, most of which other records share. A card is a GPU.", "programs": ["dft", "dft", "PET-MAD-S 1.6.0", "simple-dftd3 1.7"], "r²SCAN+rVV10": {"core_hours": 2134.75}, "rev-vdW-DF2": {"core_hours": 322.64}, "optB88-vdW": {"core_hours": 284.02}, "HSE06-D3(BJ)": {"core_hours": 27.28, "card_hours": 0.33}, "ωB97M-V": {"core_hours": 1.29, "card_hours": 0.41}, "searches, and other runs": {"core_hours": 904.15, "card_hours": 0.32}}}